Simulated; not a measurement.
{"formula": "Mg8InGa2", "space_group": "C2/m", "property": "orbital make-up of the electronic states", "method": {"name": "r²SCAN, with Löwdin's projections of the states", "program": "our DFT code", "known_error": "In our tests on 61 crystals, our DFT code and VASP agreed within 0.05 eV on a centre and 1 point on a share nine times in ten, but another choice of orbitals often changes a share by 10 to 60% of itself, and typically moves a centre by 0.1 eV, or by 0.3 for an early metal's d and 0.7 for a metal's p."}, "notes": ["Our DFT code projects the states on free atoms' orbitals, made orthogonal by Löwdin's method, and our own script averages over energy, so counts and shares are approximate.", "A shell's centre is the mean energy of the middle 80% of its filled states, over all its element's atoms, and its marks are the means around their 10% and 90% points. Its count includes its share of the bonds, so a formally empty shell has one too.", "Energies are from the Fermi level, and states are counted down to −17 eV. A shell may have gaps between its marks, so its centre is a mean and needn't be a level. Weight in a distant band can pull a mark far out, and the centre too.", "Densities of states are of both spins, and are converged to about 5%, except beside narrow peaks and in dips. Those at the Fermi level are averaged over about 0.1 eV, so beside a steep edge they take in its tail.", "These states are calculated without spin–orbit coupling, which would split In 5p."], "caution": "Some of these results are doubtful; see the notes after them.", "values": {"filled_shells": {"In 5s": {"electrons_per_atom": 1.7, "centre_eV": -5.88, "lower_mark_eV": -7.6, "upper_mark_eV": -2.3}, "In 5p": {"electrons_per_atom": 3.8, "centre_eV": -2.5, "lower_mark_eV": -4.8, "upper_mark_eV": -0.6}, "Ga 4s": {"electrons_per_atom": 1.7, "centre_eV": -6.54, "lower_mark_eV": -8.2, "upper_mark_eV": -2.6}, "Ga 4p": {"electrons_per_atom": 3.9, "centre_eV": -2.53, "lower_mark_eV": -4.8, "upper_mark_eV": -0.6}}, "states_at_the_fermi_level_per_eV_per_atom": 0.33, "mean_states_per_eV_per_atom_in_ranges_from_the_fermi_level": {"−1.5 to 0 eV": 0.34, "−0.3 to 0 eV": 0.33, "0 to 0.3 eV": 0.34, "0 to 1.5 eV": 0.36}, "shares_at_the_fermi_level_percent": {"Ga 4p": 25, "In 5p": 16, "Ga 4s": 2, "In 5s": 1, "the rest": 55}, "states_at_the_fermi_level_per_eV_per_atom_of_its_element": {"In 5s": 0.049, "In 5p": 0.58, "Ga 4s": 0.044, "Ga 4p": 0.46}}, "structure": {"cell": {"a": 15.953, "b": 4.559, "c": 7.058, "beta": 114.97}, "sites": [["Mg", "4i", 0.0971, 0, 0.4645], ["Mg", "4i", 0.1742, 0, 0.9313], ["Mg", "4i", 0.3186, 0, 0.7306], ["Mg", "4i", 0.4708, 0, 0.2445], ["In", "2a", 0, 0, 0], ["Ga", "4i", 0.3145, 0, 0.3271]], "relaxed_in": "r²SCAN", "starting_structure": "a calculated one from the Alexandria database"}, "ground_state": {"method": "r²SCAN", "program": "our DFT code", "energy_above_hull_meV_per_atom": 31, "magnetic_order": "none"}, "notes_on_the_results": {"notes": ["Within 1.5 eV of the Fermi level the density of states, per eV and atom and averaged over about 0.1 eV, is highest (0.41) at +1.05 eV. Within 1.5 eV of the Fermi level it is lowest (0.31) at +0.50 eV.", "The rest of the states lies in shells that aren't named, such as most elements' outer s, or in no orbital, as between the atoms. At the Fermi level it is so large that the named shells are a poor description. Most metals' empty p shells aren't projected on, so their neighbours' counts and shares take in part of that weight."]}, "run_times": {"this_property": ["Our DFT code, r²SCAN single point with density of states (11 atoms, 384 k-points, 2,475-point k-mesh for the density of states): 53 s on 16 vCPUs (AMD EPYC)."]}}